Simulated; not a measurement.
{"formula": "Sr2SnF8", "space_group": "C2/m", "property": "refractive index and optical absorption", "method": {"name": "r²SCAN by independent particles, moved to HSE06's gap, without excitons, local fields, phonons or spin–orbit coupling", "program": "dft", "known_error": "In our tests on 54 crystals with direct gaps over 1.2 eV, it missed the refractive index measured below the gap by 3% on average, while Abbe numbers were about a quarter too high, and absorption near the edge was often only half the measured."}, "notes": ["The onsets rest on HSE06's gap, which is too narrow in such halides, and leave out excitons, which lower a real edge and so take back part of that error. In our tests on five, that gap lay from 1.5 eV under the measured edge of absorption to 0.3 above it.", "The remaining notes are on the crystal's structure and ground state.", "The gap of a halide in r²SCAN is typically 25 to 35% too narrow, by our tests."], "structure": {"cell": {"a": 10.153, "b": 7.664, "c": 4.724, "beta": 109.25}, "sites": [["Sr", "4i", 0.3398, 0, 0.6407], ["Sn", "2a", 0, 0, 0], ["F", "4i", 0.1185, 0, 0.7514], ["F", "4i", 0.4098, 0, 0.1911], ["F", "8j", 0.1285, 0.1781, 0.2549]], "relaxed_in": "r²SCAN", "starting_structure": "a calculated one from the Alexandria database"}, "values": {"refractive_index_at_long_wavelengths": 1.44, "electronic_permittivity": 2.08, "refractive_index_at_589_nm": 1.45, "refractive_index_at_589_nm_by_polarisation": {"along b": 1.44, "at 8° from c": 1.45, "nearly perpendicular to the bc plane": 1.46}, "birefringence_at_long_wavelengths": 0.024, "birefringence_at_589_nm": 0.025, "abbe_number": 94, "onset_of_direct_absorption_at_1_per_μm_eV": 7.11, "onset_above_band_gap_eV": 0.26, "onset_of_direct_absorption_at_10_per_μm_eV": 8.69, "direct_absorption_at_589_nm_per_μm": 0, "efficiency_of_an_ideal_solar_cell_0.5_μm_thick_by_direct_absorption_percent": 0.0}, "ground_state": {"method": "r²SCAN", "program": "dft", "energy_above_hull_meV_per_atom": 8, "magnetic_order": "none"}, "notes_on_the_results": {"notes": ["Every transition is moved up by 1.39 eV, which makes the least direct gap 6.85 eV, as in HSE06. That is also its band gap.", "The transition across r²SCAN's least direct gap, at Γ, is weak: its Kane energy 2|p|²/m is 0.17 eV, as a mean over polarisations. The first transition at that point whose mean Kane energy is 1 eV or more lies 2.25 eV higher.", "Some polarisation reaches 1 per μm at 7.06 eV, and at 7.59 eV all of them do, a spread of 0.54 eV. The first polarisation lies at 46° from c and the last at 4° from c, 42° apart.", "Up to 14 eV, the mean ε₂, smoothed, has peaks of 0.75 at 9.9 eV, 1.8 at 11.6 eV and 2.5 at 13.7 eV."]}, "run_times": {"this_property": ["HSE06 single point with band energies (11 atoms, 36 k-points, bands at 6 k-points): 19 s on 16 vCPUs (AMD EPYC).", "r²SCAN single point with independent-particle optics, 2 runs (11 atoms, 96 k-points): 13 s (1 k-point for the optics, 33 empty bands) and 2.2 min (47 empty bands) on 4 vCPUs (AMD EPYC).", "Together these used 15 vCPU-minutes."]}}